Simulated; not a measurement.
{"material": "amorphous SiO₂/largely crystalline HfO₂ with an oxide layer of 75% Mo and 25% Ge", "family": "dipole layers between amorphous silica and largely crystalline hafnia", "design": {"dopant": "Ge", "codopant": "Mo", "share": 75}, "added_cations_1e14_per_cm2": {"Ge": 1.81, "Mo": 5.44}, "method": "Learned potentials made this structure. NEP89 quenched the two films, and PET-MAD relaxed them, and then, with every mass set to 25 u, melted the middle of the stack at 5000 K, held it at 3200 K for 4.5 ps, cooled it to 1400 K in 9 ps and then to 100 K, and relaxed it. r²SCAN at 500 eV (PAW, Γ point, dipole correction) then relaxed it for up to 12 steps, towards 0.12 eV/Å. Atoms tagged 0 stayed where the potentials put them, and those tagged 2 moved as one body. The undoped stacks' and crystalline oxides' values were calculated beforehand in the DFT code, with the same PAW files. A threshold shift is the vacuum step of a blank, which is the same stack with a layer of HfO₂, less this stack's.", "check_against_measurements": "This method missed its check: for six elements, differences between mean shifts were 0.32 V off, where 0.25 was allowed and predicting no change gives 0.44. That supports a large change's direction, and not its size. The other quantities are unchecked. No measured shift was compared for Ge. No measured shift was compared for Mo.", "limits": "There is no silicon channel, gate metal or fixed charge, and the layer was put at the interface by hand. The potentials have no explicit long-range electrostatics. PET-MAD's energies favour large dipoles more than r²SCAN's do, so it probably exaggerates differences between layers. The slab's free faces can set its gap. The melt's height is fixed by an assumed volume for each oxide, which the added thickness mostly repeats.", "note": "This is one small glass. Its step scatters from glass to glass by 0.6 to 1.2 V, depending on the layer, so only the mean of many is a prediction. A state's shares are as the DFT code divides it among the atoms, and another division would give other shares.", "zero_of_the_shifts": "The blank only adds HfO₂ to HfO₂, which should shift nothing, yet its vacuum step lies 0.26 ± 0.05 V from that of the stack with no layer, for an unknown cause. So the zero of these shifts is unsure by about that much, and those from the blank were mostly more negative than the measured ones. This layer's mean shift is negative from the blank and positive from the stack with no layer, so the calculation doesn't show which way it moves a threshold.", "threshold_shift_of_all_cells_V": {"mean": -0.179, "standard_error": 0.084, "cells": 123, "mean_from_the_stack_with_no_layer": 0.086}, "r2SCAN": {"vacuum_step_hafnia_less_silica_eV": -0.288, "slab_gap_eV": 2.278, "highest_filled_state_shares": {"O": 0.95, "Si": 0.0, "Hf": 0.04, "Mo": 0.01, "Ge": 0.0}, "lowest_empty_state_shares": {"O": 0.37, "Si": 0.02, "Hf": 0.0, "Mo": 0.6, "Ge": 0.0}, "threshold_shift_V": -0.678, "largest_force_left_eV_per_angstrom": 0.087, "dopants": {"Ge": {"effective_coordination_number": 3.96, "oxygen_bond_angstrom": 1.746, "share_of_its_oxygens_on_Si": 0.38, "share_of_its_oxygens_on_Hf": 0.38}, "Mo": {"effective_coordination_number": 3.92, "oxygen_bond_angstrom": 1.774, "share_of_its_oxygens_on_Si": 0.24, "share_of_its_oxygens_on_Hf": 0.44}}, "Si_O_Si_bridges": 42, "oxygens_on_one_Si": 11, "O_O_bonds": 0}, "HSE06_on_that_structure": {"vacuum_step_hafnia_less_silica_eV": -0.398, "slab_gap_eV": 3.387}, "structure_from_the_learned_potentials": {"cell_angstrom": [10.5, 10.5, 30.0], "elements": "O Si Si Si O O O Si O O O O O O O Si O O Si Si O O Si O O Si O O Si O Si O Si O Si O O O Si O O O O O Si Si O O O Si O O O O Si O O Si O O O O O Si O Si O Si Si Si O O O O Hf O O O Hf Hf O Hf O Hf Hf O O Hf O O O O Hf O O O O Hf Hf O O O Hf O O Hf O O O O Hf O Hf Hf O O Hf Hf Hf O O O O O O O O O Hf O O Hf Hf Hf Hf O O O O Hf O O O O Mo O O O O Ge Mo O O O O O O O Mo O O O O Mo O O O Ge Mo O O O O Mo", "tags": "000101011001010100111011011100010111100000010000100101010111101011000101121212111112222212121112122222221121222112121211212212111121221211222111111111111111111111111111111111", "positions_angstrom": [[7.743, 0.365, 5.371], [9.655, 6.299, 7.989], [7.18, 1.645, 6.246], [8.293, 7.028, 10.69], [1.966, 5.513, 5.573], [2.733, 3.99, 9.491], [10.245, 7.582, 7.204], [1.538, 9.302, 9.959], [1.608, 0.288, 10.673], [6.762, 8.245, 5.176], [7.498, 1.3, 7.824], [6.717, 3.946, 13.429], [8.402, 5.485, 7.339], [6.349, 9.313, 14.048], [0.429, 5.288, 7.911], [4.027, 1.141, 14.064], [3.124, 0.401, 6.597], [3.268, 7.054, 7.335], [9.436, 7.574, 12.786], [1.506, 4.107, 10.522], [6.803, 7.169, 10.258], [9.973, 4.476, 5.619], [5.321, 6.903, 10.894], [4.998, 8.198, 11.816], [5.882, 6.712, 7.164], [1.618, 6.776, 11.691], [10.413, 9.122, 9.632], [7.588, 9.945, 9.813], [1.796, 0.036, 7.467], [5.55, 1.588, 6.046], [4.544, 6.226, 7.922], [2.106, 8.067, 10.818], [3.195, 3.532, 8.014], [9.235, 6.688, 9.48], [5.792, 5.247, 13.347], [6.392, 6.608, 13.971], [8.825, 8.021, 14.158], [1.057, 1.199, 8.362], [6.973, 10.341, 8.373], [4.412, 6.795, 5.037], [4.245, 4.676, 7.539], [9.366, 8.758, 5.185], [4.045, 2.17, 8.122], [5.4, 5.564, 11.798], [7.913, 9.271, 5.765], [8.308, 4.665, 5.942], [7.144, 5.593, 5.138], [2.264, 9.379, 8.513], [1.93, 3.656, 12.007], [2.872, 6.86, 5.757], [5.365, 10.351, 8.015], [4.513, 6.568, 9.527], [7.734, 9.245, 7.414], [4.243, 10.47, 12.943], [6.051, 6.814, 5.552], [0.451, 2.952, 10.129], [7.751, 3.126, 5.916], [9.126, 9.841, 10.327], [2.659, 0.759, 14.912], [2.358, 8.588, 16.437], [0.5, 7.439, 12.683], [1.903, 3.441, 7.002], [8.673, 6.296, 12.076], [0.908, 4.65, 6.479], [1.003, 5.649, 10.678], [4.974, 9.031, 13.251], [0.64, 10.018, 6.496], [0.274, 8.526, 6.005], [4.538, 0.976, 7.164], [0.592, 1.368, 9.925], [1.712, 7.989, 5.367], [7.494, 2.789, 10.926], [9.865, 3.814, 17.01], [2.148, 5.738, 23.142], [7.04, 3.733, 19.332], [10.121, 2.242, 22.935], [5.655, 5.578, 19.175], [2.149, 9.238, 23.145], [4.648, 2.224, 20.92], [9.871, 5.838, 20.895], [8.157, 2.352, 15.3], [4.587, 5.504, 20.872], [0.637, 0.356, 17.357], [3.615, 9.237, 24.542], [6.279, 0.494, 23.44], [7.394, 2.245, 23.143], [4.866, 5.743, 22.958], [6.279, 7.492, 23.441], [6.121, 0.428, 21.345], [4.91, 0.491, 24.915], [9.559, 8.951, 18.549], [7.725, 3.994, 24.959], [5.977, 7.333, 18.083], [6.072, 3.96, 21.253], [8.68, 4.277, 20.456], [7.392, 9.244, 23.145], [3.161, 0.585, 17.56], [3.614, 2.236, 24.542], [8.871, 2.242, 24.523], [10.164, 7.492, 24.89], [7.723, 0.495, 24.958], [10.12, 5.741, 22.935], [3.613, 5.737, 24.54], [4.866, 9.242, 22.959], [0.098, 6.327, 19.014], [1.836, 0.745, 19.124], [2.466, 7.486, 24.959], [0.693, 0.581, 21.145], [2.467, 3.987, 24.958], [4.91, 7.488, 24.915], [1.035, 0.487, 23.423], [3.568, 7.388, 21.473], [10.293, 9.182, 20.753], [1.034, 3.987, 23.42], [3.536, 3.855, 20.839], [2.466, 0.487, 24.963], [7.107, 0.411, 15.116], [8.871, 5.741, 24.523], [10.015, 2.502, 20.64], [0.553, 4.126, 21.317], [10.165, 3.989, 24.891], [6.149, 7.458, 21.313], [10.162, 0.492, 24.891], [4.91, 3.991, 24.916], [8.698, 10.375, 20.426], [4.867, 2.244, 22.959], [5.638, 2.272, 19.206], [3.62, 0.745, 20.058], [7.074, 9.174, 20.922], [0.95, 7.431, 21.254], [2.149, 2.236, 23.144], [4.934, 0.168, 18.284], [1.034, 7.488, 23.42], [8.87, 9.242, 24.523], [8.224, 0.245, 18.2], [7.393, 5.742, 23.143], [8.85, 7.711, 20.971], [8.464, 2.139, 19.114], [7.724, 7.492, 24.957], [6.279, 3.993, 23.441], [10.12, 9.242, 22.935], [8.565, 10.311, 16.335], [4.204, 8.546, 19.119], [6.535, 0.862, 17.298], [8.427, 3.876, 16.138], [8.469, 5.379, 15.074], [3.955, 8.208, 14.249], [6.714, 9.284, 18.916], [2.691, 6.037, 12.62], [7.714, 6.988, 15.037], [7.895, 2.709, 12.575], [7.696, 1.0, 13.189], [2.884, 6.195, 19.324], [0.427, 9.792, 14.862], [7.089, 4.07, 17.307], [10.013, 7.026, 16.409], [4.626, 6.689, 16.757], [0.835, 2.395, 19.248], [2.765, 7.778, 19.989], [1.53, 9.19, 19.511], [4.435, 4.954, 14.198], [1.774, 4.211, 14.747], [3.684, 2.579, 13.401], [2.863, 4.261, 13.49], [9.622, 0.854, 10.484], [8.837, 8.565, 11.457], [9.496, 3.253, 12.763], [4.028, 8.119, 15.983], [1.59, 10.213, 15.988], [5.117, 9.224, 16.801], [5.282, 1.279, 15.018], [7.36, 7.653, 16.566], [7.926, 6.411, 18.576], [9.438, 7.227, 17.987]]}, "structure_after_r2SCAN": {"cell_angstrom": [10.5, 10.5, 30.0], "elements": "O Si Si Si O O O Si O O O O O O O Si O O Si Si O O Si O O Si O O Si O Si O Si O Si O O O Si O O O O O Si Si O O O Si O O O O Si O O Si O O O O O Si O Si O Si Si Si O O O O Hf O O O Hf Hf O Hf O Hf Hf O O Hf O O O O Hf O O O O Hf Hf O O O Hf O O Hf O O O O Hf O Hf Hf O O Hf Hf Hf O O O O O O O O O Hf O O Hf Hf Hf Hf O O O O Hf O O O O Mo O O O O Ge Mo O O O O O O O Mo O O O O Mo O O O Ge Mo O O O O Mo", "tags": "000101011001010100111011011100010111100000010000100101010111101011000101121212111112222212121112122222221121222112121211212212111121221211222111111111111111111111111111111111", "positions_angstrom": [[7.743, 0.365, 5.371], [9.655, 6.299, 7.989], [7.18, 1.645, 6.246], [8.318, 7.005, 10.718], [1.966, 5.513, 5.573], [2.727, 3.984, 9.485], [10.245, 7.582, 7.204], [1.55, 9.272, 9.964], [1.631, 0.261, 10.669], [6.762, 8.245, 5.176], [7.498, 1.3, 7.824], [6.674, 3.75, 13.342], [8.402, 5.485, 7.339], [6.331, 9.172, 14.101], [0.429, 5.288, 7.911], [4.014, 1.034, 14.17], [3.124, 0.401, 6.597], [3.268, 7.054, 7.335], [9.488, 7.514, 12.808], [1.519, 4.073, 10.547], [6.814, 7.136, 10.345], [9.973, 4.476, 5.619], [5.313, 6.834, 10.92], [4.95, 8.083, 11.886], [5.882, 6.712, 7.164], [1.655, 6.739, 11.696], [10.425, 9.087, 9.649], [7.611, 9.912, 9.798], [1.796, 0.036, 7.467], [5.55, 1.588, 6.046], [4.544, 6.226, 7.922], [2.129, 8.022, 10.794], [3.195, 3.532, 8.014], [9.216, 6.708, 9.464], [5.837, 5.107, 13.25], [6.56, 6.439, 13.769], [8.865, 7.868, 14.202], [1.057, 1.199, 8.362], [6.973, 10.341, 8.373], [4.412, 6.795, 5.037], [4.245, 4.676, 7.539], [9.366, 8.758, 5.185], [4.045, 2.17, 8.122], [5.381, 5.425, 11.716], [7.913, 9.271, 5.765], [8.308, 4.665, 5.942], [7.144, 5.593, 5.138], [2.264, 9.379, 8.513], [2.002, 3.587, 11.995], [2.872, 6.86, 5.757], [5.365, 10.351, 8.015], [4.533, 6.573, 9.518], [7.734, 9.245, 7.414], [4.186, 10.332, 13.068], [6.051, 6.814, 5.552], [0.46, 2.926, 10.141], [7.751, 3.126, 5.916], [9.137, 9.803, 10.346], [2.671, 0.689, 15.056], [2.286, 8.468, 16.443], [0.555, 7.442, 12.686], [1.903, 3.441, 7.002], [8.791, 6.233, 12.045], [0.908, 4.65, 6.479], [0.999, 5.609, 10.705], [4.94, 8.893, 13.341], [0.64, 10.018, 6.496], [0.274, 8.526, 6.005], [4.538, 0.976, 7.164], [0.607, 1.342, 9.939], [1.712, 7.989, 5.367], [7.449, 2.448, 10.949], [10.154, 3.447, 16.724], [2.207, 5.5, 23.258], [7.118, 3.493, 19.431], [10.18, 2.005, 23.051], [5.78, 5.36, 19.235], [2.208, 9.0, 23.261], [4.71, 2.042, 21.031], [9.99, 5.586, 21.007], [8.077, 2.19, 15.331], [4.734, 5.33, 20.966], [0.62, 0.233, 17.466], [3.673, 8.999, 24.658], [6.338, 0.256, 23.556], [7.453, 2.007, 23.259], [4.925, 5.505, 23.074], [6.338, 7.254, 23.557], [6.165, 0.185, 21.448], [4.968, 0.253, 25.031], [9.689, 8.794, 18.675], [7.784, 3.756, 25.075], [5.95, 7.152, 18.092], [6.176, 3.736, 21.353], [8.764, 4.081, 20.507], [7.45, 9.006, 23.261], [3.18, 0.365, 17.658], [3.673, 1.999, 24.658], [8.93, 2.004, 24.639], [10.222, 7.254, 25.006], [7.782, 0.257, 25.074], [10.179, 5.503, 23.051], [3.672, 5.499, 24.656], [4.925, 9.005, 23.075], [0.182, 6.018, 19.085], [1.873, 0.519, 19.224], [2.525, 7.249, 25.075], [0.72, 0.367, 21.244], [2.525, 3.749, 25.074], [4.969, 7.251, 25.032], [1.093, 0.249, 23.539], [3.644, 7.163, 21.626], [10.342, 8.954, 20.877], [1.093, 3.749, 23.536], [3.648, 3.692, 20.963], [2.525, 0.249, 25.079], [7.102, 0.219, 15.209], [8.93, 5.503, 24.639], [10.08, 2.265, 20.754], [0.622, 3.878, 21.439], [10.224, 3.751, 25.007], [6.213, 7.195, 21.418], [10.221, 0.254, 25.007], [4.969, 3.753, 25.032], [8.727, 10.113, 20.557], [4.926, 2.006, 23.075], [5.696, 2.051, 19.299], [3.652, 0.591, 20.156], [7.099, 8.943, 21.006], [1.039, 7.196, 21.361], [2.208, 1.998, 23.26], [4.956, -0.005, 18.398], [1.093, 7.25, 23.536], [8.929, 9.004, 24.639], [8.254, 0.015, 18.279], [7.452, 5.505, 23.26], [8.945, 7.442, 21.047], [8.518, 1.888, 19.234], [7.783, 7.254, 25.073], [6.338, 3.755, 23.557], [10.178, 9.004, 23.051], [8.568, 10.066, 16.41], [4.254, 8.389, 19.282], [6.57, 0.656, 17.376], [8.603, 3.672, 16.121], [8.54, 5.161, 15.029], [3.977, 8.018, 14.346], [6.75, 9.077, 18.986], [2.731, 5.982, 12.595], [7.756, 6.756, 15.003], [7.863, 2.464, 12.597], [7.73, 0.772, 13.256], [3.002, 6.004, 19.428], [0.399, 9.79, 14.913], [7.481, 3.983, 17.477], [9.897, 6.886, 16.494], [4.429, 6.513, 16.93], [0.888, 2.181, 19.367], [2.841, 7.559, 20.143], [1.598, 8.97, 19.645], [4.5, 4.902, 14.16], [1.816, 4.263, 14.745], [3.664, 2.478, 13.506], [2.914, 4.197, 13.501], [9.649, 0.808, 10.51], [8.852, 8.539, 11.492], [9.459, 3.043, 12.739], [3.961, 7.947, 16.084], [1.563, 10.127, 16.069], [5.074, 9.033, 16.913], [5.305, 1.151, 15.08], [7.05, 7.321, 16.423], [7.96, 6.485, 18.591], [9.567, 7.059, 18.149]]}, "run_times": ["melt and quench of 2 cells with the learned potential PET-MAD, 64 runs (174 atoms): 3,781 to 7,024 s each on 4 vCPUs (AMD EPYC, Intel Xeon).", "r²SCAN relaxation, 128 runs (174 atoms): 132 to 1,080 s each on 16 vCPUs (AMD EPYC, Intel Xeon).", "HSE06 single point, 3 runs (174 atoms): 662 to 1,084 s each on 16 vCPUs (AMD EPYC, Intel Xeon)."]}